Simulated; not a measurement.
{"formula": "HgCdOSe", "space_group": "Pca2_1", "property": "relaxed structure and formation energy", "method": {"name": "r²SCAN", "program": "dft", "known_error": "On compounds other than oxides and halides in our tests, it missed measured formation enthalpies by 0.06 eV per atom and volumes by 1.6% on average. Its competing phases and elements may have used any of our builds. Put on one zero, their energies agreed within 0.13 meV per atom in nine of ten, but about one magnetic run in fifty ended in another state."}, "notes": ["A learned potential took the relaxation's first steps, and DFT finished it. No distortion of lower symmetry was looked for, except any that an order of spins or orbitals brings, so the crystal may be unstable against one.", "The values with spin–orbit coupling rest on a further run, with no atom moved. All the others leave it out.", "The hull is built from a list of measured and predicted phases of these elements, in the same method. Most of those were relaxed by a learned potential and then loosely by DFT, which in a few left the potential's cell as it was.", "Our list of phases has no other structure of this formula, so none was compared."], "caution": "Some of these results are doubtful; see the notes after them.", "structure": {"cell": {"a": 6.701, "b": 7.968, "c": 6.433}, "sites": [["Hg", "4a", 0.0278, 0.141, 0], ["Cd", "4a", 0.1232, 0.5764, 0.1081], ["O", "4a", 0.0877, 0.5959, 0.4464], ["Se", "4a", 0.0694, 0.1651, 0.4222]], "relaxed_in": "r²SCAN", "before_relaxation": {"source": "a calculated one from the Open Quantum Materials Database", "space_group": "Pca2_1", "cell": {"a": 6.712, "b": 8.12, "c": 6.466}, "sites": [["Hg", "4a", 0.0508, 0.146, 0], ["Cd", "4a", 0.1288, 0.5802, 0.1075], ["O", "4a", 0.0796, 0.5951, 0.4454], ["Se", "4a", 0.0524, 0.1596, 0.4231]]}}, "values": {"formation_energy_eV_per_atom": -0.632, "energy_above_hull_meV_per_atom": 127, "cohesive_energy_eV_per_atom": 2.36, "band_gap_eV": 0.0, "states_at_fermi_level_per_eV_per_atom": 0.009, "unenhanced_sommerfeld_coefficient_mJ_per_K2_per_mol_of_atoms": 0.02, "density_g_per_cm3": 7.89, "volume_Å3_per_atom": 21.47, "magnetic_order": "none", "formation_energy_with_spin_orbit_eV_per_atom": -0.635, "band_gap_with_spin_orbit_eV": 0.0, "states_at_fermi_level_with_spin_orbit_per_eV_per_atom": 0.0, "dimensions_of_bonding": 3, "is_polar": true, "nearest_neighbours_Å": {"Cd–O": 2.19, "Hg–O": 2.26, "Hg–Se": 2.57}, "neighbours": {"Hg": "1 O at 2.26 Å and 3 Se (1 at 2.57, 1 at 2.74 and 1 at 2.75 Å) [HgOSe₃, with angles of 94 to 140°]", "Cd": "3 O (1 at 2.19, 1 at 2.20 and 1 at 2.23 Å) and 1 Se at 2.71 Å [CdO₃Se, with angles of 88 to 124°]", "O": "3 Cd (1 at 2.19, 1 at 2.20 and 1 at 2.23 Å) and 1 Hg at 2.26 Å", "Se": "3 Hg (1 at 2.57, 1 at 2.74 and 1 at 2.75 Å) and 1 Cd at 2.71 Å"}, "shortest_distances_of_other_pairs_Å": {"Hg–Cd": 3.53, "Cd–Cd": 3.56, "Hg–Hg": 3.94}, "lowest_mixture_of_other_formulas": [{"formula": "CdO", "space_group": "Fm-3m", "share_of_atoms": 0.5, "formation_energy_eV_per_atom": -1.257, "structure_is_from": "the Materials Project"}, {"formula": "HgSe", "space_group": "P3_221", "share_of_atoms": 0.5, "formation_energy_eV_per_atom": -0.261, "structure_is_from": "the Materials Project"}], "energy_above_that_mixture_meV_per_atom": 127}, "notes_on_the_results": {"notes": ["The states at the Fermi level are averaged over about 0.1 eV. The mesh of k-points doesn't resolve so few, so they and the Sommerfeld coefficient are only rough.", "Through its 1 O and 3 Se, Hg shares corners with 6 Hg (Hg–Se–Hg 96 to 106°) and 6 Cd. Through its 3 O and 1 Se, Cd shares corners with 6 Hg and 6 Cd (Cd–O–Cd 107 to 119°).", "The formation energy is relative to solid Hg, hcp Cd, O₂ molecules and trigonal Se.", "The HgSe in the mixture lies 5 meV per atom below its usual form, which is in space group F-43m (COD 9000047).", "No lower state came from starting with parallel spins.", "It has no gap, as the valence and conduction bands overlap, by at least 0.06 eV.", "With spin–orbit coupling it has no gap, as the valence and conduction bands overlap by at least 0.06 eV. Without it there is none, as they overlap by at least 0.06 eV. The two overlaps come from different k-points, so a change in them needn't all be the coupling's.", "Its bands, in r²SCAN, touch or overlap only slightly, and that functional can close a real gap."]}, "run_times": {"relaxation_and_ground_state": ["The learned potential PET-MAD, first guess at the structure, which DFT may not use (16 atoms): 11 s on 4 vCPUs (AMD EPYC).", "r²SCAN single point, 5 runs (16 atoms): from 20 s (96 k-points, light settings) to 1.9 min (280 k-points) on 4 vCPUs (Intel Xeon), summing to 5.8 min.", "r²SCAN relaxation (16 atoms, 120 k-points, 6 steps): 25 s on 16 vCPUs (AMD EPYC).", "r²SCAN single point with band energies, 3 runs (16 atoms, 150 k-points): from 81 s (bands at 15 k-points) to 2.9 min (bands at 390 k-points) on 4 vCPUs, summing to 6.5 min.", "r²SCAN single point with density of states (16 atoms, 64 k-points, 512-point k-mesh for the density of states): 2.0 min on 4 vCPUs (Intel Xeon Platinum 8488C).", "r²SCAN+SOC single point with density of states (16 atoms, 64 k-points, 512-point k-mesh for the density of states): 6 s on one H100 GPU.", "r²SCAN+SOC single point with band energies (16 atoms, 64 k-points, bands at 12 k-points): 4.8 min on 4 vCPUs (Intel Xeon Platinum 8259CL).", "Together these used 84 vCPU-minutes and 6 s of an H100."]}}